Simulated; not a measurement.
{"material": "HfMo₂ on c-BN(001)", "family": "contacts to nitride semiconductors", "design": {"semiconductor": "c-BN", "face": "(001)", "contact": "HfMo2"}, "name": "HfMo₂ on c-BN(001)", "semiconductor": "c-BN", "semiconductor_face": "(001)", "contact": "HfMo2", "contact_structure": "relaxed from COD 1522747", "contact_space_group": "Fd-3m", "spin": "none, so any magnetic order is left out", "terminating_element": null, "segregated_element": null, "method": "Periodic cells of alternating semiconductor and contact, each with two interfaces and its own orientation of the contact, which takes the strain. The learned potential PET-MAD chose each cell's endings and arrangement. Our DFT code then relaxed all but the semiconductor's middle in r²SCAN (PAW, 480 eV). A barrier joins r²SCAN's Fermi level to the bulk's HSE06 band edges through the electrostatic potential in that middle, with spin–orbit coupling in the valence edge. It and the interface energy are means of the cell's two interfaces. The interface energy is against the bulk semiconductor and the strained contact, whose strain energy is the learned potential's, at the chemical potentials given, which are in the middle of any range that is left free, and against the pure element for any added atoms. That with no reservoir has each cell at the potentials that favour it least, of those that the two crystals allow. A relaxation has settled once its forces are under 0.12 eV/Å and the next step promises under 0.03 eV, or once they are under 0.35 eV/Å and two steps have gained under 0.03 eV.", "check_against_measurements": {"summary": "This method failed its comparison with measurements on such contacts. Against published electron barriers of 13 contacts on GaN and AlN, it was 1.16 eV off (root mean square), though studies of n-type and p-type layers differ by more than that among themselves. Within one study, the difference between two contacts was 1.00 eV off, which is worse than the 0.42 eV of predicting none. AlGaN₂, BN, most compounds and interface energies are unchecked. That comparison came before the search was made to favour stoichiometric faces, and a rerun of most of its cases was still worse than predicting none. The calculated gaps of GaN and AlN are 3.15 and 5.61 eV, against a measured 3.43 (Liu et al., MRS Proceedings) and 6.02 (Physical Review B 82, 075208, 2010). So these values are this method's, and aren't known to be a real contact's.", "properties": {}}, "notes": ["every interface is clean and at 0 K; the search lets the outer 3 to 4 Å of each crystal mix, which for a reactive metal can take up most or all of the contact, as that may be only 11 Å thick", "the search is short and can miss the lowest arrangement, and the barriers have no image lowering or band bending", "the k-mesh is shifted to leave out the zone's centre, so states at a band's very edge aren't sampled; a negative barrier means that the Fermi level lies in the band, and its size is rough", "VASP supplied the band edges' small steps from the k-mesh to the true extrema, and the spin–orbit shift", "in choosing the cells, any more or less N than a stoichiometric face has was priced at whichever end of the semiconductor's range of chemical potentials favours it least"], "electron_barrier_eV": 3.28, "hole_barrier_eV": 2.5, "hse06_band_gap_eV": 5.78, "interface_energy_J_per_m2": 3.19, "interface_energy_with_no_reservoir_J_per_m2": 3.8, "values_are": "means over the cells", "cells_without_a_result": 0, "barrier_standard_error_eV": 0.39, "barrier_standard_error_is": "from the difference between a cell's two interfaces", "chemical_potentials_against_the_elements_eV": {"B": -1.32, "N": -1.32, "Hf": -0.25, "Mo": -0.13}, "cells": [{"contact_face": "(100)", "contact_strains_percent": [-4.3, -4.3], "area_angstrom2": 26.1, "formula": "B38Hf8Mo14N40", "electron_barrier_eV": 3.61, "hole_barrier_eV": 2.17, "interface_energy_J_per_m2": 2.7, "rough_electron_barriers_at_the_semiconductors_upper_and_lower_faces_from_the_field_in_its_middle_eV": [4.25, 2.97], "k_mesh": [6, 6, 1], "largest_force_eV_per_angstrom": 0.198, "relaxation_settled": true, "thickest_mixed_layer_angstrom": 0.0, "contact_atoms": 22, "contact_atoms_over_3.6_angstrom_from_the_semiconductors": 14, "structure_from_the_learned_potential": {"lattice_angstrom": [[5.11, 0.0, 0.0], [0.0, 5.11, 0.0], [1.277, -1.279, 32.037]], "species": ["Mo", "Mo", "Hf", "Mo", "Mo", "Hf", "B", "B", "N", "N", "N", "N", "B", "B", "B", "B", "N", "N", "N", "N", "B", "B", "B", "B", "N", "N", "N", "N", "B", "B", "B", "B", "N", "N", "N", "N", "B", "B", "B", "B", "N", "N", "N", "N", "B", "B", "B", "B", "N", "N", "N", "N", "B", "B", "B", "B", "N", "N", "N", "N", "B", "B", "B", "B", "N", "N", "N", "N", "B", "B", "B", "B", "N", "N", "N", "N", "B", "B", "B", "B", "N", "N", "N", "N", "Hf", "Mo", "Mo", "Hf", "Mo", "Mo", "Hf", "Mo", "Mo", "Hf", "Mo", "Mo", "Hf", "Mo", "Mo", "Hf"], "cartesian_positions_angstrom": [[3.821, 1.278, -12.183], [1.287, 1.277, -12.183], [0.0, 3.833, -11.319], [2.55, 2.587, -10.131], [2.552, 5.075, -10.13], [-0.005, 1.275, -9.411], [4.167, 3.834, -8.949], [0.939, 3.834, -8.948], [3.841, 2.589, -8.129], [3.841, 5.077, -8.129], [1.267, 2.589, -8.13], [1.267, 5.077, -8.13], [2.555, 2.552, -7.244], [2.555, 0.004, -7.244], [0.001, 2.552, -7.174], [0.0, 0.006, -7.173], [2.553, 1.277, -6.333], [2.555, 3.833, -6.317], [-0.0, 3.833, -6.3], [5.108, 1.278, -6.293], [3.822, 3.832, -5.403], [3.822, 1.28, -5.404], [1.287, 1.279, -5.404], [1.289, 3.832, -5.403], [1.281, 0.0, -4.512], [3.829, 2.555, -4.509], [3.828, 0.001, -4.512], [1.284, 2.554, -4.509], [2.557, 2.555, -3.603], [2.555, 0.001, -3.604], [5.112, 2.556, -3.607], [5.11, 0.0, -3.608], [2.555, 3.832, -2.71], [2.555, 1.278, -2.71], [5.11, 3.832, -2.71], [5.11, 1.278, -2.71], [3.832, 1.278, -1.807], [3.832, 3.832, -1.807], [1.278, 1.278, -1.807], [1.278, 3.832, -1.807], [3.832, 2.555, -0.903], [3.832, 5.11, -0.903], [1.278, 2.555, -0.903], [1.278, 5.11, -0.903], [0.0, 0.0, 0.0], [0.0, 2.555, 0.0], [2.555, 0.0, 0.0], [2.555, 2.555, 0.0], [0.0, 1.278, 0.903], [0.0, 3.832, 0.903], [2.555, 1.278, 0.903], [2.555, 3.832, 0.903], [1.278, 3.832, 1.807], [1.278, 1.278, 1.807], [3.832, 3.832, 1.807], [3.832, 1.278, 1.807], [1.278, 5.11, 2.71], [1.278, 2.555, 2.71], [3.832, 5.11, 2.71], [3.832, 2.555, 2.71], [2.556, 2.556, 3.609], [2.555, 0.002, 3.614], [0.0, 2.554, 3.609], [0.001, -0.001, 3.613], [2.555, 1.284, 4.512], [5.11, 3.827, 4.511], [2.555, 3.829, 4.512], [5.11, 1.281, 4.511], [1.279, 3.819, 5.411], [1.278, 1.292, 5.41], [3.834, 1.284, 5.416], [3.834, 3.824, 5.416], [1.281, 5.11, 6.285], [3.835, -0.001, 6.293], [1.279, 2.555, 6.322], [3.834, 2.554, 6.328], [2.52, 0.0, 7.203], [0.044, -0.001, 7.202], [5.096, 2.554, 7.279], [2.574, 2.556, 7.279], [0.029, 3.849, 8.105], [2.53, 3.852, 8.106], [0.031, 1.258, 8.105], [2.531, 1.26, 8.107], [3.839, 5.109, 9.262], [1.283, 3.716, 9.769], [1.283, 1.392, 9.771], [3.837, 2.557, 11.202], [2.53, 5.109, 11.943], [0.031, 5.109, 11.944], [1.281, 2.557, 12.967], [3.834, 1.273, 13.965], [3.835, 3.84, 13.966], [1.28, 0.003, 14.928], [5.112, 2.554, 15.92], [2.557, 2.556, 15.92], [3.834, 0.003, 16.913], [1.276, 3.834, 17.876], [1.278, 1.276, 17.877], [3.833, 2.558, 18.895]]}, "structure_relaxed_in_r2scan": {"lattice_angstrom": [[5.11, 0.0, 0.0], [0.0, 5.11, 0.0], [1.28, -1.279, 32.162]], "species": ["Mo", "Mo", "Hf", "Mo", "Mo", "Hf", "B", "B", "N", "N", "N", "N", "B", "B", "B", "B", "N", "N", "N", "N", "B", "B", "B", "B", "N", "N", "N", "N", "B", "B", "B", "B", "N", "N", "N", "N", "B", "B", "B", "B", "N", "N", "N", "N", "B", "B", "B", "B", "N", "N", "N", "N", "B", "B", "B", "B", "N", "N", "N", "N", "B", "B", "B", "B", "N", "N", "N", "N", "B", "B", "B", "B", "N", "N", "N", "N", "B", "B", "B", "B", "N", "N", "N", "N", "Hf", "Mo", "Mo", "Hf", "Mo", "Mo", "Hf", "Mo", "Mo", "Hf", "Mo", "Mo", "Hf", "Mo", "Mo", "Hf"], "cartesian_positions_angstrom": [[3.819, 1.278, -12.229], [1.293, 1.278, -12.229], [0.0, 3.833, -11.312], [2.556, 2.601, -10.217], [2.556, 5.066, -10.213], [0.001, 1.279, -9.399], [4.127, 3.832, -8.948], [0.984, 3.832, -8.947], [3.846, 2.588, -8.131], [3.846, 5.077, -8.132], [1.265, 2.588, -8.131], [1.265, 5.077, -8.132], [2.556, 2.557, -7.258], [2.556, -0.004, -7.258], [0.001, 2.56, -7.18], [0.0, -0.006, -7.18], [2.555, 1.277, -6.352], [2.555, 3.832, -6.321], [-0.003, 3.832, -6.287], [5.111, 1.277, -6.308], [3.82, 3.835, -5.402], [3.822, 1.276, -5.416], [1.289, 1.275, -5.415], [1.288, 3.828, -5.405], [1.286, 0.0, -4.513], [3.826, 2.551, -4.513], [3.829, 0.006, -4.508], [1.282, 2.548, -4.51], [2.555, 2.554, -3.604], [2.556, 0.001, -3.604], [5.108, 2.554, -3.609], [5.114, 0.001, -3.608], [2.555, 3.832, -2.71], [2.555, 1.278, -2.71], [5.11, 3.832, -2.71], [5.11, 1.278, -2.71], [3.832, 1.278, -1.807], [3.832, 3.832, -1.807], [1.278, 1.278, -1.807], [1.278, 3.832, -1.807], [3.832, 2.555, -0.903], [3.832, 5.11, -0.903], [1.278, 2.555, -0.903], [1.278, 5.11, -0.903], [0.0, 0.0, 0.0], [0.0, 2.555, 0.0], [2.555, 0.0, 0.0], [2.555, 2.555, 0.0], [0.0, 1.278, 0.903], [0.0, 3.832, 0.903], [2.555, 1.278, 0.903], [2.555, 3.832, 0.903], [1.278, 3.832, 1.807], [1.278, 1.278, 1.807], [3.832, 3.832, 1.807], [3.832, 1.278, 1.807], [1.278, 5.11, 2.71], [1.278, 2.555, 2.71], [3.832, 5.11, 2.71], [3.832, 2.555, 2.71], [2.556, 2.557, 3.614], [2.555, 0.0, 3.615], [-0.001, 2.556, 3.614], [-0.0, 0.001, 3.615], [2.56, 1.282, 4.51], [5.105, 3.83, 4.511], [2.56, 3.83, 4.512], [5.117, 1.282, 4.51], [1.277, 3.821, 5.409], [1.284, 1.294, 5.416], [3.838, 1.283, 5.419], [3.833, 3.828, 5.428], [1.281, 5.11, 6.285], [3.835, 0.004, 6.31], [1.28, 2.56, 6.327], [3.836, 2.552, 6.328], [2.51, -0.0, 7.198], [0.05, -0.001, 7.197], [5.1, 2.554, 7.272], [2.57, 2.555, 7.271], [0.016, 3.841, 8.12], [2.544, 3.841, 8.12], [0.015, 1.267, 8.12], [2.546, 1.268, 8.12], [3.836, 5.109, 9.218], [1.281, 3.679, 9.777], [1.281, 1.429, 9.776], [3.836, 2.554, 11.211], [2.521, 5.109, 11.942], [0.04, 5.109, 11.942], [1.281, 2.554, 12.96], [3.836, 1.259, 13.976], [3.836, 3.849, 13.976], [1.281, -0.001, 14.939], [5.11, 2.554, 15.951], [2.561, 2.554, 15.952], [3.836, -0.001, 16.956], [1.281, 3.84, 17.928], [1.281, 1.269, 17.927], [3.836, 2.554, 18.947]]}}, {"contact_face": "(110)", "contact_strains_percent": [1.6, -4.3], "area_angstrom2": 39.2, "formula": "B61Hf12Mo22N62", "electron_barrier_eV": 2.95, "hole_barrier_eV": 2.83, "interface_energy_J_per_m2": 3.68, "rough_electron_barriers_at_the_semiconductors_upper_and_lower_faces_from_the_field_in_its_middle_eV": [2.52, 3.39], "k_mesh": [6, 4, 1], "largest_force_eV_per_angstrom": 0.267, "relaxation_settled": true, "thickest_mixed_layer_angstrom": 0.0, "contact_atoms": 34, "contact_atoms_over_3.6_angstrom_from_the_semiconductors": 23, "structure_from_the_learned_potential": {"lattice_angstrom": [[5.11, 0.0, 0.0], [0.0, 7.665, 0.0], [-1.215, 3.443, 34.481]], "species": ["Hf", "Hf", "Mo", "Mo", "Mo", "Mo", "Hf", "Mo", "Mo", "Hf", "N", "B", "N", "N", "N", "N", "B", "B", "B", "B", "B", "B", "N", "N", "N", "N", "N", "N", "B", "B", "B", "B", "B", "B", "N", "N", "N", "N", "N", "N", "B", "B", "B", "B", "B", "B", "N", "N", "N", "N", "N", "N", "B", "B", "B", "B", "B", "B", "N", "N", "N", "N", "N", "N", "B", "B", "B", "B", "B", "B", "N", "N", "N", "N", "N", "N", "B", "B", "B", "B", "B", "B", "N", "N", "N", "N", "N", "N", "B", "B", "B", "B", "B", "B", "N", "N", "N", "N", "N", "N", "B", "B", "B", "B", "B", "B", "N", "N", "N", "N", "N", "N", "B", "B", "B", "B", "B", "B", "N", "N", "N", "N", "N", "N", "B", "B", "B", "B", "B", "B", "N", "N", "N", "Mo", "Mo", "Hf", "Hf", "Mo", "Mo", "Hf", "Hf", "Mo", "Mo", "Mo", "Mo", "Mo", "Mo", "Hf", "Hf", "Mo", "Mo", "Mo", "Mo", "Hf", "Hf", "Mo", "Mo"], "cartesian_positions_angstrom": [[2.674, 2.43, -12.472], [0.098, 0.479, -12.442], [1.374, 5.289, -12.388], [3.947, 5.306, -12.383], [2.647, 7.228, -11.132], [0.122, 3.339, -11.099], [2.742, 4.332, -9.832], [1.364, 1.358, -9.836], [3.909, 1.472, -9.748], [0.033, 6.317, -9.515], [2.555, 2.581, -8.523], [1.099, 3.177, -8.384], [1.26, 0.043, -8.174], [3.89, 0.114, -8.168], [1.242, 4.795, -8.145], [3.842, 5.056, -8.144], [2.569, 7.642, -7.377], [0.015, 0.056, -7.292], [2.578, 5.074, -7.275], [5.064, 5.048, -7.246], [2.454, 2.546, -7.078], [0.22, 2.613, -7.046], [2.546, 6.372, -6.388], [0.004, 6.39, -6.356], [0.0, 1.322, -6.325], [2.549, 1.269, -6.319], [2.57, 3.82, -6.277], [5.06, 3.835, -6.251], [1.277, 6.387, -5.455], [3.828, 6.385, -5.454], [3.829, 1.284, -5.402], [1.29, 1.266, -5.386], [1.284, 3.845, -5.358], [3.824, 3.832, -5.348], [3.833, -0.004, -4.538], [1.281, 7.656, -4.526], [1.278, 5.122, -4.509], [3.823, 5.124, -4.509], [1.278, 2.552, -4.494], [3.831, 2.549, -4.485], [2.56, -0.007, -3.62], [2.555, 2.549, -3.59], [2.556, 5.125, -3.604], [5.11, -0.008, -3.623], [5.111, 2.549, -3.59], [5.104, 5.124, -3.609], [2.555, 1.278, -2.71], [2.555, 3.832, -2.71], [2.555, 6.387, -2.71], [5.11, 1.278, -2.71], [5.11, 3.832, -2.71], [5.11, 6.387, -2.71], [3.832, 6.387, -1.807], [3.832, 1.278, -1.807], [3.832, 3.832, -1.807], [1.278, 6.387, -1.807], [1.278, 1.278, -1.807], [1.278, 3.832, -1.807], [3.832, 7.665, -0.903], [3.832, 2.555, -0.903], [3.832, 5.11, -0.903], [1.278, 7.665, -0.903], [1.278, 2.555, -0.903], [1.278, 5.11, -0.903], [0.0, 5.11, 0.0], [0.0, 0.0, 0.0], [0.0, 2.555, 0.0], [2.555, 5.11, 0.0], [2.555, 0.0, 0.0], [2.555, 2.555, 0.0], [0.0, 6.387, 0.903], [0.0, 1.278, 0.903], [0.0, 3.832, 0.903], [2.555, 6.387, 0.903], [2.555, 1.278, 0.903], [2.555, 3.832, 0.903], [1.278, 3.832, 1.807], [1.278, 6.387, 1.807], [1.278, 1.278, 1.807], [3.832, 3.832, 1.807], [3.832, 6.387, 1.807], [3.832, 1.278, 1.807], [1.278, 5.11, 2.71], [1.278, 7.665, 2.71], [1.278, 2.555, 2.71], [3.832, 5.11, 2.71], [3.832, 7.665, 2.71], [3.832, 2.555, 2.71], [2.554, 2.548, 3.605], [2.556, 5.112, 3.607], [2.556, 0.009, 3.602], [0.002, 2.552, 3.602], [0.0, 5.106, 3.606], [0.001, 0.006, 3.604], [2.553, 6.397, 4.506], [5.109, 6.39, 4.506], [5.105, 3.82, 4.51], [2.561, 1.28, 4.52], [2.551, 3.822, 4.51], [5.114, 1.285, 4.518], [3.831, 6.395, 5.386], [1.277, 6.388, 5.394], [1.273, 3.823, 5.4], [1.283, 1.28, 5.41], [3.829, 3.823, 5.402], [3.838, 1.293, 5.412], [3.831, 5.101, 6.284], [1.277, 5.106, 6.303], [3.832, 0.011, 6.295], [1.282, -0.004, 6.31], [1.278, 2.554, 6.333], [3.838, 2.565, 6.354], [2.567, 5.1, 7.158], [5.094, 5.105, 7.161], [5.101, 0.012, 7.183], [2.57, 0.007, 7.184], [2.535, 2.556, 7.242], [0.028, 2.562, 7.25], [2.576, 6.389, 8.059], [5.075, 6.396, 8.074], [2.561, 1.257, 8.15], [0.024, 1.251, 8.152], [0.011, 3.869, 8.161], [2.526, 3.849, 8.158], [3.819, 6.171, 8.887], [1.273, 6.231, 8.904], [1.273, 4.313, 8.924], [3.856, 1.363, 9.024], [1.301, 1.035, 9.038], [3.813, 3.868, 9.049], [1.32, 7.45, 9.88], [3.868, 2.531, 9.924], [3.762, 5.202, 9.935], [2.665, 1.091, 11.156], [0.102, 1.067, 11.163], [1.519, 5.82, 11.316], [4.022, 3.874, 11.527], [1.445, 2.957, 12.608], [4.008, 6.878, 12.623], [1.441, 0.119, 13.92], [3.991, 2.015, 13.974], [0.19, 4.914, 13.976], [2.734, 4.917, 13.985], [4.0, 6.835, 15.31], [1.442, 2.984, 15.323], [0.166, 1.069, 16.655], [2.721, 1.071, 16.656], [1.446, 5.877, 16.667], [4.001, 3.945, 16.674], [1.441, 2.982, 18.006], [4.001, 6.829, 18.012], [2.725, 4.908, 19.348], [0.169, 4.905, 19.349], [3.996, 2.034, 19.351], [1.446, 0.117, 19.352], [4.002, 6.838, 20.685], [1.437, 2.975, 20.675]]}, "structure_relaxed_in_r2scan": {"lattice_angstrom": [[5.11, 0.0, 0.0], [0.0, 7.665, 0.0], [-1.253, 3.462, 34.546]], "species": ["Hf", "Hf", "Mo", "Mo", "Mo", "Mo", "Hf", "Mo", "Mo", "Hf", "N", "B", "N", "N", "N", "N", "B", "B", "B", "B", "B", "B", "N", "N", "N", "N", "N", "N", "B", "B", "B", "B", "B", "B", "N", "N", "N", "N", "N", "N", "B", "B", "B", "B", "B", "B", "N", "N", "N", "N", "N", "N", "B", "B", "B", "B", "B", "B", "N", "N", "N", "N", "N", "N", "B", "B", "B", "B", "B", "B", "N", "N", "N", "N", "N", "N", "B", "B", "B", "B", "B", "B", "N", "N", "N", "N", "N", "N", "B", "B", "B", "B", "B", "B", "N", "N", "N", "N", "N", "N", "B", "B", "B", "B", "B", "B", "N", "N", "N", "N", "N", "N", "B", "B", "B", "B", "B", "B", "N", "N", "N", "N", "N", "N", "B", "B", "B", "B", "B", "B", "N", "N", "N", "Mo", "Mo", "Hf", "Hf", "Mo", "Mo", "Hf", "Hf", "Mo", "Mo", "Mo", "Mo", "Mo", "Mo", "Hf", "Hf", "Mo", "Mo", "Mo", "Mo", "Hf", "Hf", "Mo", "Mo"], "cartesian_positions_angstrom": [[2.662, 2.408, -12.472], [0.092, 0.472, -12.425], [1.368, 5.28, -12.411], [3.934, 5.303, -12.398], [2.646, 7.199, -11.158], [0.106, 3.288, -11.117], [2.744, 4.267, -9.829], [1.381, 1.356, -9.867], [3.896, 1.446, -9.798], [0.023, 6.337, -9.441], [2.575, 2.584, -8.532], [1.115, 3.18, -8.357], [1.258, 0.016, -8.187], [3.885, 0.085, -8.173], [1.241, 4.798, -8.148], [3.833, 5.062, -8.164], [2.566, 7.638, -7.376], [0.015, 0.054, -7.294], [2.569, 5.076, -7.276], [5.063, 5.039, -7.244], [2.412, 2.553, -7.089], [0.242, 2.599, -7.055], [2.546, 6.369, -6.386], [0.002, 6.377, -6.359], [0.011, 1.312, -6.326], [2.544, 1.268, -6.33], [2.566, 3.83, -6.282], [5.07, 3.832, -6.258], [1.274, 6.385, -5.473], [3.827, 6.381, -5.474], [3.828, 1.283, -5.43], [1.287, 1.258, -5.403], [1.285, 3.848, -5.373], [3.818, 3.831, -5.377], [3.828, -0.007, -4.541], [1.276, 7.654, -4.523], [1.277, 5.121, -4.514], [3.828, 5.122, -4.51], [1.275, 2.551, -4.498], [3.825, 2.549, -4.5], [2.555, -0.004, -3.625], [2.552, 2.551, -3.604], [2.555, 5.119, -3.614], [5.103, -0.005, -3.627], [5.104, 2.55, -3.605], [5.107, 5.119, -3.615], [2.555, 1.278, -2.71], [2.555, 3.832, -2.71], [2.555, 6.387, -2.71], [5.11, 1.278, -2.71], [5.11, 3.832, -2.71], [5.11, 6.387, -2.71], [3.832, 6.387, -1.807], [3.832, 1.278, -1.807], [3.832, 3.832, -1.807], [1.278, 6.387, -1.807], [1.278, 1.278, -1.807], [1.278, 3.832, -1.807], [3.832, 7.665, -0.903], [3.832, 2.555, -0.903], [3.832, 5.11, -0.903], [1.278, 7.665, -0.903], [1.278, 2.555, -0.903], [1.278, 5.11, -0.903], [0.0, 5.11, 0.0], [0.0, 0.0, 0.0], [0.0, 2.555, 0.0], [2.555, 5.11, 0.0], [2.555, 0.0, 0.0], [2.555, 2.555, 0.0], [0.0, 6.387, 0.903], [0.0, 1.278, 0.903], [0.0, 3.832, 0.903], [2.555, 6.387, 0.903], [2.555, 1.278, 0.903], [2.555, 3.832, 0.903], [1.278, 3.832, 1.807], [1.278, 6.387, 1.807], [1.278, 1.278, 1.807], [3.832, 3.832, 1.807], [3.832, 6.387, 1.807], [3.832, 1.278, 1.807], [1.278, 5.11, 2.71], [1.278, 7.665, 2.71], [1.278, 2.555, 2.71], [3.832, 5.11, 2.71], [3.832, 7.665, 2.71], [3.832, 2.555, 2.71], [2.555, 2.556, 3.61], [2.555, 5.104, 3.609], [2.555, 0.007, 3.61], [0.0, 2.552, 3.609], [0.0, 5.106, 3.609], [-0.0, 0.004, 3.609], [2.548, 6.388, 4.505], [5.105, 6.388, 4.507], [5.107, 3.824, 4.516], [2.548, 1.287, 4.521], [2.548, 3.825, 4.521], [5.11, 1.283, 4.519], [3.826, 6.391, 5.396], [1.273, 6.39, 5.404], [1.271, 3.828, 5.421], [1.273, 1.282, 5.425], [3.83, 3.818, 5.419], [3.831, 1.288, 5.419], [3.822, 5.1, 6.295], [1.267, 5.111, 6.312], [3.828, 0.008, 6.298], [1.276, -0.002, 6.315], [1.273, 2.559, 6.342], [3.832, 2.557, 6.36], [2.558, 5.095, 7.186], [5.084, 5.097, 7.189], [5.095, 0.008, 7.201], [2.567, 0.0, 7.202], [2.528, 2.559, 7.267], [0.022, 2.561, 7.274], [2.57, 6.382, 8.068], [5.08, 6.387, 8.077], [2.55, 1.253, 8.142], [0.019, 1.25, 8.148], [-0.001, 3.869, 8.177], [2.516, 3.858, 8.173], [3.82, 6.212, 8.923], [1.27, 6.265, 8.905], [1.259, 4.256, 9.021], [3.844, 1.353, 9.027], [1.293, 1.033, 9.036], [3.803, 3.867, 9.067], [1.303, 7.46, 9.875], [3.846, 2.523, 9.907], [3.774, 5.213, 9.95], [2.618, 1.073, 11.161], [0.06, 1.065, 11.166], [1.453, 5.829, 11.261], [3.971, 3.853, 11.524], [1.397, 2.985, 12.576], [3.954, 6.84, 12.605], [1.394, 0.124, 13.897], [3.946, 1.998, 13.962], [0.132, 4.916, 13.974], [2.677, 4.913, 13.981], [3.951, 6.839, 15.308], [1.394, 3.0, 15.321], [0.122, 1.084, 16.672], [2.674, 1.084, 16.668], [1.397, 5.896, 16.663], [3.952, 3.954, 16.686], [1.397, 2.996, 18.024], [3.955, 6.841, 18.029], [2.678, 4.928, 19.373], [0.121, 4.924, 19.379], [3.95, 2.054, 19.389], [1.405, 0.123, 19.382], [3.964, 6.857, 20.75], [1.392, 2.996, 20.716]]}}], "notes_on_the_results": {"notes": ["the search could add or remove atoms at the chemical potentials given, as if from a reservoir, and the interface energy includes what that gained; had the two crystals been their only source, with pure elements left over, the same cells would give 3.80 J/m², or less if those elements reacted in turn"]}, "run_times": ["structure search with the learned potential PET-MAD, 2 runs (100 to 157 atoms): 851 to 1,061 s each on 16 vCPUs (AMD EPYC).", "r²SCAN relaxation in our DFT code, 2 runs (100 to 157 atoms): 187 to 444 s each on 16 vCPUs (AMD EPYC, Intel Xeon).", "r²SCAN single point in our DFT code (100 atoms): 305 s on 16 vCPUs (AMD EPYC).", "r²SCAN single point in our DFT code (157 atoms): 188 s on 16 vCPUs (AMD EPYC)."]}